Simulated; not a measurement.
{"formula": "CsAgTiCl6", "space_group": "P312", "property": "electric field gradients and quadrupole couplings", "method": {"name": "r²SCAN+rVV10", "program": "dft", "known_error": "In our tests on 74 crystals, 83 quadrupole couplings of various elements lay typically 10% from the measured ones, and within 25% four times in five, though small ones can be far off."}, "notes": ["The gradients are for atoms at rest. Vzz is the tensor's principal value of largest size. A coupling is the size of eQVzz/h, for the isotope's tabulated quadrupole moment Q (Stone, IAEA, INDC(NDS)-0833, 2021).", "The remaining notes are on the crystal's structure and ground state.", "r²SCAN+rVV10 puts Cu's and Ag's filled d levels too high, so such a compound's gap is typically 1 to 2 eV too narrow, and can close."], "structure": {"cell": {"a": 6.726, "c": 7.382}, "sites": [["Cs", "1a", 0, 0, 0], ["Ag", "1d", "1/3", "2/3", 0.5], ["Ti", "1f", "2/3", "1/3", 0.5], ["Cl", "6l", 0.3919, 0.0405, 0.686]], "relaxed_in": "r²SCAN+rVV10", "starting_structure": "a calculated one from the Alexandria database"}, "values": {"sites": {"Cs": {"Vzz_1e21_V_per_m2": -5.21, "asymmetry": 0.02, "isotope": "133Cs", "quadrupole_coupling_size_MHz": 0.432, "highest_NQR_line_MHz": 0.093}, "Ag": {"Vzz_1e21_V_per_m2": 1.96, "asymmetry": 0.08}, "Ti": {"Vzz_1e21_V_per_m2": -0.28, "asymmetry": 0.14, "isotope": "49Ti", "quadrupole_coupling_size_MHz": 1.68, "highest_NQR_line_MHz": 0.36}, "Cl": {"Vzz_1e21_V_per_m2": 8.04, "asymmetry": 0.4, "Vzz_axis": "towards a neighbouring Ti", "isotope": "35Cl", "quadrupole_coupling_size_MHz": 15.9, "highest_NQR_line_MHz": 8.15}}}, "ground_state": {"method": "r²SCAN+rVV10", "program": "dft", "energy_above_hull_meV_per_atom": 78, "magnetic_order": "none"}, "notes_on_the_results": {"notes": ["By Löwdin's projections, Cl's p orbital along the axis of Vzz holds 1.72 electrons, and the two across it 1.86 each on average. These counts move charge from anions to cations, so they compare only between sites with like neighbours, and to about 0.03 electron. In our tests an imbalance of under 0.2 electron followed the gradient poorly.", "The remaining notes are on the crystal's structure and ground state.", "The crystal's relaxation began in space group C2 with 9 atoms in the primitive cell, and ended within 0.03 Å of the higher symmetry of space group P312."]}, "run_times": {"this_property": ["r²SCAN+rVV10 single point with electric field gradients (9 atoms, 144 k-points): 46 s on 4 vCPUs (Intel Xeon).", "r²SCAN+rVV10 single point (9 atoms, 144 k-points): 90 s on 4 vCPUs (Intel Xeon).", "Together these used 9.1 vCPU-minutes."]}}